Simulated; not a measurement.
{"formula": "BaPd2Al3", "space_group": "Cmcm", "property": "electric field gradients and quadrupole couplings", "method": {"name": "r²SCAN", "program": "our DFT code", "known_error": "In our tests on 74 crystals, 83 quadrupole couplings of various elements lay typically 10% from the measured ones, and within 25% four times in five, though small ones can be far off."}, "notes": ["The gradients are for atoms at rest. Vzz is the tensor's principal value of largest size. A coupling is the size of eQVzz/h, for the isotope's tabulated quadrupole moment Q (Stone, IAEA, INDC(NDS)-0833, 2021). A site's number counts its element's sites in the structure's order.", "The gradient at Pd is what is left of large parts that cancel. In our repeats of gradients over 0.3 × 10²¹ V/m² that passed our other checks, our DFT code's and VASP's sizes differed by over a quarter at 3 of 36 sites of Pd and 12 of 55 of Pt."], "caution": "Some of these results are doubtful; see the notes after them.", "structure": {"cell": {"a": 10.962, "b": 8.042, "c": 5.508}, "sites": [["Ba", "4c", 0, 0.1452, 0.25], ["Pd", "8e", 0.3056, 0, 0], ["Al", "4c", 0, 0.5746, 0.25], ["Al", "8g", 0.2021, 0.7748, 0.25]], "relaxed_in": "r²SCAN", "starting_structure": "a calculated one from the Open Quantum Materials Database"}, "values": {"sites": {"Ba": {"Vzz_1e21_V_per_m2": -12.5, "asymmetry": 0.56, "isotope": "137Ba", "quadrupole_coupling_size_MHz": 71.3, "highest_NQR_line_MHz": 37.4}, "Pd": {"Vzz_1e21_V_per_m2": -6.11, "asymmetry": 0.33, "isotope": "105Pd", "quadrupole_coupling_size_MHz": 97.6, "highest_NQR_line_MHz": 28.7}, "Al1": {"Vzz_1e21_V_per_m2": -2.13, "asymmetry": 0.47, "Vzz_axis": "along a", "isotope": "27Al", "quadrupole_coupling_size_MHz": 7.55, "highest_NQR_line_MHz": 2.18}, "Al2": {"Vzz_1e21_V_per_m2": -2.75, "asymmetry": 0.75, "Vzz_axis": "at 34° to its shortest bond (to Pd)", "isotope": "27Al", "quadrupole_coupling_size_MHz": 9.76, "highest_NQR_line_MHz": 2.69}}}, "ground_state": {"method": "r²SCAN", "program": "our DFT code", "energy_above_hull_meV_per_atom": 0, "magnetic_order": "none"}, "notes_on_the_results": {"notes": ["By Löwdin's projections, Al1's p orbital along the axis of Vzz holds 0.81 electrons, and the two across it 0.71 each on average; Al2's p orbital along the axis of Vzz holds 0.82 electrons, and the two across it 0.67 each on average. These counts move charge from anions to cations, so they compare only between sites with like neighbours, and to about 0.03 electron. In our tests an imbalance of under 0.2 electron followed the gradient poorly.", "At Ba and Pd, a coarser mesh of k-points may change the gradient by up to a quarter, or by 0.04 × 10²¹ V/m² where it is small."]}, "run_times": {"this_property": ["Our DFT code, r²SCAN single point with electric field gradients (12 atoms, 768 k-points): 12 s on 16 vCPUs (AMD EPYC).", "Our DFT code, r²SCAN single point with electric field gradients (12 atoms, 360 k-points): 27 s on 4 vCPUs (AMD EPYC).", "Our DFT code, r²SCAN single point (12 atoms, 360 k-points): 33 s on 4 vCPUs (AMD EPYC).", "Together these used 7.2 vCPU-minutes."]}}